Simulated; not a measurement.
{"formula": "CsBr3", "space_group": "Pnma", "property": "effective masses", "method": {"name": "r²SCAN+rVV10 without spin–orbit coupling or phonons, as the bare bands' conductivity masses, averaged over each edge's carriers at 300 K", "program": "The DFT code and BoltzTraP2 26.3.1"}, "notes": ["A carrier's mass is the harmonic mean over directions.", "The distance to the next band is the least at one k-point, among the states within 0.1 eV of the edge.", "Spin–orbit coupling splits a degenerate valence top, and can make the holes' density-of-states mass lighter.", "Coordinates of k are in the reciprocal axes of the conventional cell.", "The remaining notes are on the crystal's structure and ground state.", "The gap of a halide in r²SCAN+rVV10 is typically 25 to 35% too narrow, by our tests."], "caution": "Some of these results are doubtful; see the notes after them.", "values": {"electron_mass_mₑ": 9.6, "electron_masses_by_direction_mₑ": {"along a": 6.0, "along c": 8.9, "along b": 29}, "electron_density_of_states_mass_mₑ": 10, "effective_density_of_conduction_states_at_300_K_per_cm3": 8.1e+20, "conduction_bottom_at": "zone-boundary point k = (0, 0, 0.5)", "distance_to_the_next_conduction_band_eV": 0.0, "hole_mass_mₑ": 3.2, "hole_masses_by_direction_mₑ": {"along a": 1.7, "along c": 3.5, "along b": 17}, "hole_density_of_states_mass_mₑ": 6.1, "effective_density_of_valence_states_at_300_K_per_cm3": 3.8e+20, "valence_top_at": "zone-boundary point k = (0, 0.5, 0)", "distance_to_the_next_valence_band_eV": 0.0}, "structure": {"cell": {"a": 9.818, "b": 6.451, "c": 9.57}, "sites": [["Cs", "4c", 0.1837, 0.25, 0.0406], ["Br", "4c", 0.1206, 0.25, 0.5604], ["Br", "4c", 0.3237, 0.25, 0.3778], ["Br", "4c", 0.4361, 0.25, 0.7593]], "relaxed_in": "r²SCAN+rVV10", "starting_structure": "a calculated one from the Materials Project"}, "ground_state": {"method": "r²SCAN+rVV10", "program": "dft", "energy_above_hull_meV_per_atom": 0, "magnetic_order": "none"}, "notes_on_the_results": {"notes": ["Two bands meet at the conduction bottom.", "Two bands meet at the valence top.", "With spin–orbit coupling the valence top is at Γ, so the holes' masses may differ from these."], "on_the_method": {"known_error": "We have no test on bands as narrow as its electrons' and holes', whose masses depend strongly on the functional, and whose real carriers often hop as small polarons."}}, "run_times": {"this_property": ["r²SCAN+rVV10 single point with band energies, 5 runs (16 atoms, 16 k-points): from 10 s (bands at 24 k-points) to 32 s (bands at 320 k-points) on 16 vCPUs (AMD EPYC), summing to 2.0 min.", "r²SCAN+rVV10 single point with band energies, 2 runs (16 atoms, 16 k-points): 12 s (bands at 4 k-points) and 13 s (bands at 2 k-points) on 4 vCPUs (AMD EPYC).", "BoltzTraP2, band interpolation and Boltzmann transport (16 atoms, 12 bands, 393 irreducible k-points): 9 s on 4 vCPUs (AMD EPYC).", "Together these used 35 vCPU-minutes."]}}